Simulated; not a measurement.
{"material": "amorphous Sc₀.₇B₀.₃O₁.₅ on 4H-SiC", "family": "amorphous insulators on GaN and silicon carbide", "design": {"channel": "4H-SiC", "host": "Sc", "guest": "B", "share": 0.3, "nitrogen": 0}, "what": "one periodic stack of amorphous Sc₀.₇B₀.₃O₁.₅ and 4H-SiC(0001), with two interfaces", "formula": "Sc28B12C120H24O72Si120", "method": "Quenched from the melt with the learned potential PET-MAD, and partly relaxed in r²SCAN with the channel's inner planes held. The barriers use this stack's line-up, HSE06 edges for the channel, and dielectric-dependent PBE0 edges for the vibrating glass. The channel is two mirrored halves, whose backs are capped with hydrogen and face each other across a gap.", "check_against_measurements": {"summary": "Barriers for holes were compared with 18 photoemission values from three groups, mostly of simple oxides on GaN. A change of insulator within one group's values was 0.63 eV off, against 1.03 eV for predicting no change, but among the metal oxides alone it was hardly better than predicting no change. Barriers for electrons failed the same check (1.6 eV off, no better than no change), and oxynitrides, the interface's own dipole and the other properties are unchecked.", "properties": {"barrier for holes": {"bar": "missed, with an error in a change of 0.63 eV, where 0.5 was allowed and predicting no change gives 1.03", "least_change_taken_as_resolved": "0.65 eV"}}, "failed": {"barrier for electrons": "an error in a change of 1.63 eV, against a bar of 0.50 and 1.60 for predicting no change"}}, "known_limit": "Against 12 measured cases on GaN and SiC, ten of this method's conduction edges were within about 0.8 eV, as often high as low. MgO's was about 3 eV too low, and that of an oxide of Al and Ti 1.5 eV too high. So a change in the barrier for electrons between insulators was no better than predicting none.", "caveats": ["By our own rule, a cell is partly crystallised if its cations' strongest Bragg peak is over half a perfect crystal's. Glassy ones have 0.15 to 0.4 of it, and some lie between.", "The hybrid's gaps of these glasses can miss those of real films by about 2 eV either way. Silica's is 9.9 eV against a measured 8.9 (Afanas'ev and Stesmans, 2000), and MgO's barriers on GaN are 2.3 eV for holes and 0.1 for electrons, against a measured 1.2 and 2.8 (Supardan and colleagues, 2019)."], "quench_ps": 14.1, "partly_crystallised": false, "strongest_bragg_peak_of_the_cations": 0.261, "barriers_ev": {"electrons": 1.121, "holes": 2.447}, "r2scan_gap_at_one_k_point_ev": 2.728, "largest_force_left_ev_angstrom": 0.098, "structure_from_learned_potential": {"lattice_angstrom": [[9.228, 5.328, 0.0], [-9.228, 5.328, 0.0], [0.0, 0.0, 44.338]], "sites_fractional": [["Si", 0.0032, 0.5039, 0.6175], ["Si", 0.1684, 0.8364, 0.6179], ["Si", 0.0027, 0.0065, 0.6186], ["Si", 0.1712, 0.3381, 0.6185], ["Si", 0.3363, 0.6704, 0.6185], ["Si", 0.3367, 0.1711, 0.6182], ["Si", 0.5016, 0.505, 0.6177], ["Si", 0.6694, 0.8407, 0.6176], ["Si", 0.5016, 0.0036, 0.6186], ["Si", 0.6684, 0.337, 0.619], ["Si", 0.833, 0.6697, 0.6172], ["Si", 0.8379, 0.1734, 0.618], ["C", 0.1698, 0.6708, 0.604], ["C", 0.3356, 0.004, 0.6041], ["C", 0.1701, 0.1705, 0.604], ["C", 0.3352, 0.5039, 0.6038], ["C", 0.5014, 0.8377, 0.6038], ["C", 0.5025, 0.3374, 0.6044], ["C", 0.6676, 0.6716, 0.6038], ["C", 0.8368, 0.0059, 0.6041], ["C", 0.6687, 0.1701, 0.6045], ["C", 0.834, 0.5027, 0.604], ["C", 0.0011, 0.8375, 0.6046], ["C", 0.0039, 0.3368, 0.6037], ["Si", 0.1674, 0.6674, 0.5614], ["Si", 0.3338, 0.0007, 0.5614], ["Si", 0.1672, 0.1673, 0.5615], ["Si", 0.3333, 0.5006, 0.5614], ["Si", 0.5, 0.8341, 0.5614], ["Si", 0.5003, 0.3339, 0.5615], ["Si", 0.6665, 0.6674, 0.5612], ["Si", 0.834, 0.0012, 0.5614], ["Si", 0.6669, 0.1671, 0.5616], ["Si", 0.8331, 0.5001, 0.5614], ["Si", 0.0002, 0.8341, 0.5615], ["Si", 0.0007, 0.3336, 0.5613], ["C", 0.1667, 0.5, 0.5472], ["C", 0.3333, 0.8333, 0.5472], ["C", 0.1667, 1.0, 0.5472], ["C", 0.3333, 0.3333, 0.5472], ["C", 0.5, 0.6667, 0.5472], ["C", 0.5, 0.1667, 0.5472], ["C", 0.6667, 0.5, 0.5472], ["C", 0.8333, 0.8333, 0.5472], ["C", 0.6667, 1.0, 0.5472], ["C", 0.8333, 0.3333, 0.5472], ["C", 0.0, 0.6667, 0.5472], ["C", 0.0, 0.1667, 0.5472], ["Si", 0.1667, 0.5, 0.5045], ["Si", 0.3333, 0.8333, 0.5045], ["Si", 0.1667, 1.0, 0.5045], ["Si", 0.3333, 0.3333, 0.5045], ["Si", 0.5, 0.6667, 0.5045], ["Si", 0.5, 0.1667, 0.5045], ["Si", 0.6667, 0.5, 0.5045], ["Si", 0.8333, 0.8333, 0.5045], ["Si", 0.6667, 1.0, 0.5045], ["Si", 0.8333, 0.3333, 0.5045], ["Si", 0.0, 0.6667, 0.5045], ["Si", 0.0, 0.1667, 0.5045], ["C", 0.1667, 0.6667, 0.4903], ["C", 0.3333, 0.0, 0.4903], ["C", 0.1667, 0.1667, 0.4903], ["C", 0.3333, 0.5, 0.4903], ["C", 0.5, 0.8333, 0.4903], ["C", 0.5, 0.3333, 0.4903], ["C", 0.6667, 0.6667, 0.4903], ["C", 0.8333, 0.0, 0.4903], ["C", 0.6667, 0.1667, 0.4903], ["C", 0.8333, 0.5, 0.4903], ["C", 0.0, 0.8333, 0.4903], ["C", 0.0, 0.3333, 0.4903], ["Si", 0.1667, 0.6667, 0.4477], ["Si", 0.3333, 0.0, 0.4477], ["Si", 0.1667, 0.1667, 0.4477], ["Si", 0.3333, 0.5, 0.4477], ["Si", 0.5, 0.8333, 0.4477], ["Si", 0.5, 0.3333, 0.4477], ["Si", 0.6667, 0.6667, 0.4477], ["Si", 0.8333, 0.0, 0.4477], ["Si", 0.6667, 0.1667, 0.4477], ["Si", 0.8333, 0.5, 0.4477], ["Si", 0.0, 0.8333, 0.4477], ["Si", 0.0, 0.3333, 0.4477], ["C", 1.0, 0.5, 0.4336], ["C", 0.1667, 0.8333, 0.4336], ["C", 0.0, 0.0, 0.4336], ["C", 0.1667, 0.3333, 0.4336], ["C", 0.3333, 0.6667, 0.4336], ["C", 0.3333, 0.1667, 0.4336], ["C", 0.5, 0.5, 0.4336], ["C", 0.6667, 0.8333, 0.4336], ["C", 0.5, 1.0, 0.4336], ["C", 0.6667, 0.3333, 0.4336], ["C", 0.8333, 0.6667, 0.4336], ["C", 0.8333, 0.1667, 0.4336], ["Si", 1.0, 0.5, 0.3909], ["Si", 0.1667, 0.8333, 0.3909], ["Si", 0.0, 0.0, 0.3909], ["Si", 0.1667, 0.3333, 0.3909], ["Si", 0.3333, 0.6667, 0.3909], ["Si", 0.3333, 0.1667, 0.3909], ["Si", 0.5, 0.5, 0.3909], ["Si", 0.6667, 0.8333, 0.3909], ["Si", 0.5, 1.0, 0.3909], ["Si", 0.6667, 0.3333, 0.3909], ["Si", 0.8333, 0.6667, 0.3909], ["Si", 0.8333, 0.1667, 0.3909], ["C", 0.1667, 0.6667, 0.3767], ["C", 0.3333, 0.0, 0.3767], ["C", 0.1667, 0.1667, 0.3767], ["C", 0.3333, 0.5, 0.3767], ["C", 0.5, 0.8333, 0.3767], ["C", 0.5, 0.3333, 0.3767], ["C", 0.6667, 0.6667, 0.3767], ["C", 0.8333, 0.0, 0.3767], ["C", 0.6667, 0.1667, 0.3767], ["C", 0.8333, 0.5, 0.3767], ["C", 0.0, 0.8333, 0.3767], ["C", 0.0, 0.3333, 0.3767], ["H", 0.1667, 0.6667, 0.3526], ["H", 0.3333, 0.0, 0.3526], ["H", 0.1667, 0.1667, 0.3526], ["H", 0.3333, 0.5, 0.3526], ["H", 0.5, 0.8333, 0.3526], ["H", 0.5, 0.3333, 0.3526], ["H", 0.6667, 0.6667, 0.3526], ["H", 0.8333, 0.0, 0.3526], ["H", 0.6667, 0.1667, 0.3526], ["H", 0.8333, 0.5, 0.3526], ["H", 0.0, 0.8333, 0.3526], ["H", 0.0, 0.3333, 0.3526], ["Si", 0.0011, 0.5, 0.9978], ["Si", 0.1667, 0.8357, 0.9993], ["Si", 0.9974, 0.0017, 0.9997], ["Si", 0.1631, 0.3325, 0.0004], ["Si", 0.3392, 0.67, 0.9994], ["Si", 0.3315, 0.1675, 0.9987], ["Si", 0.4981, 0.4972, 0.0001], ["Si", 0.6616, 0.8314, 0.001], ["Si", 0.5015, 0.005, 0.9991], ["Si", 0.6687, 0.3323, 0.9982], ["Si", 0.8303, 0.6638, 0.9998], ["Si", 0.8305, 0.1661, 0.0022], ["C", 0.1685, 0.6675, 0.0122], ["C", 0.333, 0.0019, 0.0134], ["C", 0.1652, 0.1663, 0.014], ["C", 0.3322, 0.4999, 0.0139], ["C", 0.4992, 0.837, 0.0146], ["C", 0.5001, 0.3318, 0.0133], ["C", 0.6645, 0.6649, 0.0142], ["C", 0.8307, 0.9976, 0.0144], ["C", 0.6653, 0.1675, 0.015], ["C", 0.8349, 0.5, 0.0131], ["C", 0.9979, 0.8334, 0.0133], ["C", 0.9989, 0.3348, 0.0143], ["Si", 0.167, 0.6667, 0.0559], ["Si", 0.3335, 0.0006, 0.0563], ["Si", 0.1667, 0.1665, 0.0566], ["Si", 0.3332, 0.5, 0.0566], ["Si", 0.4997, 0.8343, 0.0569], ["Si", 0.5001, 0.3327, 0.0562], ["Si", 0.6663, 0.6661, 0.0568], ["Si", 0.8328, 0.9992, 0.057], ["Si", 0.6659, 0.1669, 0.0569], ["Si", 0.8338, 0.4997, 0.0562], ["Si", 0.9997, 0.8334, 0.0564], ["Si", 1.0, 0.3344, 0.0568], ["C", 0.1667, 0.5, 0.0709], ["C", 0.3333, 0.8333, 0.0709], ["C", 0.1667, 1.0, 0.0709], ["C", 0.3333, 0.3333, 0.0709], ["C", 0.5, 0.6667, 0.0709], ["C", 0.5, 0.1667, 0.0709], ["C", 0.6667, 0.5, 0.0709], ["C", 0.8333, 0.8333, 0.0709], ["C", 0.6667, 1.0, 0.0709], ["C", 0.8333, 0.3333, 0.0709], ["C", 0.0, 0.6667, 0.0709], ["C", 0.0, 0.1667, 0.0709], ["Si", 0.1667, 0.5, 0.1136], ["Si", 0.3333, 0.8333, 0.1136], ["Si", 0.1667, 1.0, 0.1136], ["Si", 0.3333, 0.3333, 0.1136], ["Si", 0.5, 0.6667, 0.1136], ["Si", 0.5, 0.1667, 0.1136], ["Si", 0.6667, 0.5, 0.1136], ["Si", 0.8333, 0.8333, 0.1136], ["Si", 0.6667, 1.0, 0.1136], ["Si", 0.8333, 0.3333, 0.1136], ["Si", 0.0, 0.6667, 0.1136], ["Si", 0.0, 0.1667, 0.1136], ["C", 0.1667, 0.6667, 0.1278], ["C", 0.3333, 0.0, 0.1278], ["C", 0.1667, 0.1667, 0.1278], ["C", 0.3333, 0.5, 0.1278], ["C", 0.5, 0.8333, 0.1278], ["C", 0.5, 0.3333, 0.1278], ["C", 0.6667, 0.6667, 0.1278], ["C", 0.8333, 0.0, 0.1278], ["C", 0.6667, 0.1667, 0.1278], ["C", 0.8333, 0.5, 0.1278], ["C", 0.0, 0.8333, 0.1278], ["C", 0.0, 0.3333, 0.1278], ["Si", 0.1667, 0.6667, 0.1704], ["Si", 0.3333, 0.0, 0.1704], ["Si", 0.1667, 0.1667, 0.1704], ["Si", 0.3333, 0.5, 0.1704], ["Si", 0.5, 0.8333, 0.1704], ["Si", 0.5, 0.3333, 0.1704], ["Si", 0.6667, 0.6667, 0.1704], ["Si", 0.8333, 0.0, 0.1704], ["Si", 0.6667, 0.1667, 0.1704], ["Si", 0.8333, 0.5, 0.1704], ["Si", 0.0, 0.8333, 0.1704], ["Si", 0.0, 0.3333, 0.1704], ["C", 1.0, 0.5, 0.1844], ["C", 0.1667, 0.8333, 0.1844], ["C", 0.0, 0.0, 0.1844], ["C", 0.1667, 0.3333, 0.1844], ["C", 0.3333, 0.6667, 0.1844], ["C", 0.3333, 0.1667, 0.1844], ["C", 0.5, 0.5, 0.1844], ["C", 0.6667, 0.8333, 0.1844], ["C", 0.5, 1.0, 0.1844], ["C", 0.6667, 0.3333, 0.1844], ["C", 0.8333, 0.6667, 0.1844], ["C", 0.8333, 0.1667, 0.1844], ["Si", 1.0, 0.5, 0.2272], ["Si", 0.1667, 0.8333, 0.2272], ["Si", 0.0, 0.0, 0.2272], ["Si", 0.1667, 0.3333, 0.2272], ["Si", 0.3333, 0.6667, 0.2272], ["Si", 0.3333, 0.1667, 0.2272], ["Si", 0.5, 0.5, 0.2272], ["Si", 0.6667, 0.8333, 0.2272], ["Si", 0.5, 1.0, 0.2272], ["Si", 0.6667, 0.3333, 0.2272], ["Si", 0.8333, 0.6667, 0.2272], ["Si", 0.8333, 0.1667, 0.2272], ["C", 0.1667, 0.6667, 0.2414], ["C", 0.3333, 0.0, 0.2414], ["C", 0.1667, 0.1667, 0.2414], ["C", 0.3333, 0.5, 0.2414], ["C", 0.5, 0.8333, 0.2414], ["C", 0.5, 0.3333, 0.2414], ["C", 0.6667, 0.6667, 0.2414], ["C", 0.8333, 0.0, 0.2414], ["C", 0.6667, 0.1667, 0.2414], ["C", 0.8333, 0.5, 0.2414], ["C", 0.0, 0.8333, 0.2414], ["C", 0.0, 0.3333, 0.2414], ["H", 0.1667, 0.6667, 0.2655], ["H", 0.3333, 0.0, 0.2655], ["H", 0.1667, 0.1667, 0.2655], ["H", 0.3333, 0.5, 0.2655], ["H", 0.5, 0.8333, 0.2655], ["H", 0.5, 0.3333, 0.2655], ["H", 0.6667, 0.6667, 0.2655], ["H", 0.8333, 0.0, 0.2655], ["H", 0.6667, 0.1667, 0.2655], ["H", 0.8333, 0.5, 0.2655], ["H", 0.0, 0.8333, 0.2655], ["H", 0.0, 0.3333, 0.2655], ["O", 0.5275, 0.184, 0.909], ["O", 0.3708, 0.8749, 0.9079], ["Sc", 0.5099, 0.0858, 0.7859], ["Sc", 0.8262, 0.1881, 0.7433], ["B", 0.6587, 0.7016, 0.8253], ["O", 0.714, 0.4377, 0.9004], ["O", 0.5295, 0.8699, 0.8692], ["Sc", 0.979, 0.8402, 0.9381], ["Sc", 0.8137, 0.3028, 0.8174], ["O", 0.8062, 0.7678, 0.9108], ["O", 0.8246, 0.6702, 0.6539], ["O", 0.3238, 0.1695, 0.961], ["B", 0.5049, 0.7242, 0.949], ["B", 0.5676, 0.3248, 0.9043], ["O", 0.4992, 0.8374, 0.7023], ["Sc", 0.1573, 0.4011, 0.8092], ["O", 0.2865, 0.7748, 0.8602], ["Sc", 0.3334, 0.0028, 0.934], ["O", 0.7293, 0.7047, 0.7001], ["B", 0.0237, 0.4643, 0.9317], ["O", 0.4928, 0.4914, 0.963], ["O", 0.2408, 0.6233, 0.8105], ["O", 0.4822, 0.385, 0.9084], ["O", 0.9403, 0.599, 0.8779], ["O", 0.9264, 0.3316, 0.9191], ["Sc", 0.4098, 0.682, 0.8416], ["O", 0.3472, 0.6776, 0.6553], ["O", 0.8746, 0.0493, 0.7726], ["O", 0.7864, 0.72, 0.8127], ["O", 0.2754, 0.4712, 0.8502], ["O", 0.1441, 0.2619, 0.9061], ["Sc", 0.6474, 0.9176, 0.7859], ["O", 0.0217, 0.8295, 0.7103], ["O", 0.7621, 0.3944, 0.8499], ["O", 0.1753, 0.1834, 0.7057], ["O", 0.635, 0.7111, 0.8545], ["B", 0.4029, 0.8523, 0.8798], ["O", 0.1325, 0.2168, 0.7848], ["O", 0.8689, 0.5824, 0.6987], ["B", 0.285, 0.7385, 0.7919], ["O", 0.417, 0.527, 0.7131], ["O", 0.667, 0.3316, 0.6562], ["O", 0.631, 0.3107, 0.7885], ["O", 0.3415, 0.1737, 0.656], ["O", 0.6732, 0.0952, 0.8129], ["O", 0.1185, 0.6703, 0.7125], ["Sc", 0.8512, 0.3767, 0.6822], ["O", 0.1783, 0.3351, 0.6555], ["Sc", 0.4804, 0.5754, 0.7574], ["Sc", 0.965, 0.1598, 0.9338], ["O", 0.4516, 0.2863, 0.7144], ["O", 0.4488, 0.374, 0.7743], ["Sc", 0.5276, 0.6828, 0.6832], ["O", 0.9941, 0.3264, 0.8388], ["O", 0.0126, 0.5047, 0.9607], ["O", 0.6695, 0.853, 0.6542], ["O", 0.2648, 0.4957, 0.7637], ["O", 0.9181, 0.7521, 0.7667], ["O", 0.4983, 0.5094, 0.6547], ["O", 0.1648, 0.8483, 0.9626], ["B", 0.7988, 0.6534, 0.6837], ["O", 0.827, 0.1614, 0.9659], ["O", 0.5214, 0.6853, 0.9205], ["Sc", 0.0154, 0.1965, 0.6847], ["O", 0.421, 0.8575, 0.7958], ["O", 0.0619, 0.0204, 0.753], ["Sc", 0.8433, 0.8679, 0.7345], ["B", 0.0219, 0.0963, 0.7727], ["Sc", 0.5039, 0.1719, 0.6888], ["B", 0.8022, 0.6748, 0.7845], ["Sc", 0.1063, 0.3891, 0.8789], ["O", 0.1926, 0.7274, 0.7688], ["O", 0.9489, 0.3641, 0.7749], ["Sc", 0.3167, 0.8139, 0.6849], ["O", 0.6786, 0.3267, 0.9619], ["O", 0.9871, 0.3456, 0.7129], ["B", 0.5889, 0.405, 0.7798], ["O", 0.5006, 0.0063, 0.6561], ["O", 0.3178, 0.9862, 0.7054], ["Sc", 0.1361, 0.7316, 0.892], ["O", 0.7773, 0.0456, 0.9114], ["O", 0.9998, 0.4982, 0.6536], ["O", 0.1331, 0.5532, 0.9119], ["O", 0.6237, 0.0483, 0.7561], ["Sc", 0.2888, 0.2086, 0.7496], ["O", 0.6504, 0.7846, 0.7524], ["O", 0.8248, 0.6607, 0.9627], ["Sc", 0.6932, 0.1786, 0.9348], ["Sc", 0.6587, 0.5808, 0.9295], ["Sc", 0.3121, 0.3297, 0.9364], ["Sc", 0.1053, 0.5096, 0.747], ["Sc", 0.3548, 0.3572, 0.6855], ["O", 0.0117, 0.0217, 0.6557], ["Sc", 0.1434, 0.874, 0.7528], ["O", 0.3721, 0.6787, 0.9625], ["O", 0.9899, 0.0068, 0.9621], ["O", 0.3166, 0.0536, 0.7681], ["Sc", 0.1642, 0.0032, 0.6816], ["O", 0.8453, 0.0412, 0.711], ["O", 0.6854, 0.5498, 0.7724], ["B", 0.0069, 0.693, 0.7067], ["O", 0.1538, 0.3229, 0.9636], ["O", 0.1393, 0.9093, 0.9086], ["O", 0.6933, 0.1941, 0.705], ["O", 0.5061, 0.0199, 0.962], ["B", 0.8098, 0.4788, 0.8744], ["O", 0.8438, 0.1811, 0.6557], ["O", 0.5488, 0.6903, 0.8056], ["Sc", 0.6824, 0.8469, 0.8941], ["O", 0.1748, 0.8451, 0.6548], ["O", 0.6362, 0.8114, 0.9641], ["Sc", 0.6721, 0.0071, 0.6842]]}, "structure_after_r2scan": {"lattice_angstrom": [[9.228, 5.328, 0.0], [-9.228, 5.328, 0.0], [0.0, 0.0, 44.338]], "sites_fractional": [["Si", 0.0015, 0.5011, 0.6178], ["Si", 0.1666, 0.8332, 0.6177], ["Si", 0.0007, 0.0031, 0.6185], ["Si", 0.1692, 0.3351, 0.6186], ["Si", 0.3346, 0.6672, 0.6184], ["Si", 0.3348, 0.168, 0.6181], ["Si", 0.4998, 0.5016, 0.6177], ["Si", 0.6677, 0.8371, 0.6176], ["Si", 0.4996, 0.0004, 0.6185], ["Si", 0.6667, 0.3341, 0.619], ["Si", 0.8314, 0.6667, 0.6174], ["Si", 0.836, 0.1702, 0.618], ["C", 0.168, 0.6679, 0.6041], ["C", 0.3339, 0.0013, 0.6042], ["C", 0.1685, 0.1679, 0.6042], ["C", 0.3336, 0.501, 0.6039], ["C", 0.5, 0.835, 0.6039], ["C", 0.501, 0.3346, 0.6045], ["C", 0.6663, 0.6686, 0.6039], ["C", 0.835, 0.0029, 0.6042], ["C", 0.6672, 0.1675, 0.6047], ["C", 0.8328, 0.5005, 0.6042], ["C", 0.9995, 0.8345, 0.6046], ["C", 0.0023, 0.3344, 0.604], ["Si", 0.167, 0.6668, 0.5615], ["Si", 0.3336, 0.0002, 0.5614], ["Si", 0.167, 0.1669, 0.5615], ["Si", 0.333, 0.5, 0.5614], ["Si", 0.4997, 0.8336, 0.5614], ["Si", 0.5001, 0.3334, 0.5615], ["Si", 0.6662, 0.6669, 0.5613], ["Si", 0.8337, 0.0006, 0.5614], ["Si", 0.6667, 0.1666, 0.5616], ["Si", 0.8328, 0.4996, 0.5615], ["Si", 0.9998, 0.8336, 0.5615], ["Si", 0.0005, 0.3332, 0.5614], ["C", 0.1667, 0.5, 0.5472], ["C", 0.3333, 0.8333, 0.5472], ["C", 0.1667, 1.0, 0.5472], ["C", 0.3333, 0.3333, 0.5472], ["C", 0.5, 0.6667, 0.5472], ["C", 0.5, 0.1667, 0.5472], ["C", 0.6667, 0.5, 0.5472], ["C", 0.8333, 0.8333, 0.5472], ["C", 0.6667, 1.0, 0.5472], ["C", 0.8333, 0.3333, 0.5472], ["C", 0.0, 0.6667, 0.5472], ["C", 0.0, 0.1667, 0.5472], ["Si", 0.1667, 0.5, 0.5045], ["Si", 0.3333, 0.8333, 0.5045], ["Si", 0.1667, 1.0, 0.5045], ["Si", 0.3333, 0.3333, 0.5045], ["Si", 0.5, 0.6667, 0.5045], ["Si", 0.5, 0.1667, 0.5045], ["Si", 0.6667, 0.5, 0.5045], ["Si", 0.8333, 0.8333, 0.5045], ["Si", 0.6667, 1.0, 0.5045], ["Si", 0.8333, 0.3333, 0.5045], ["Si", 0.0, 0.6667, 0.5045], ["Si", 0.0, 0.1667, 0.5045], ["C", 0.1667, 0.6667, 0.4903], ["C", 0.3333, 0.0, 0.4903], ["C", 0.1667, 0.1667, 0.4903], ["C", 0.3333, 0.5, 0.4903], ["C", 0.5, 0.8333, 0.4903], ["C", 0.5, 0.3333, 0.4903], ["C", 0.6667, 0.6667, 0.4903], ["C", 0.8333, 0.0, 0.4903], ["C", 0.6667, 0.1667, 0.4903], ["C", 0.8333, 0.5, 0.4903], ["C", 0.0, 0.8333, 0.4903], ["C", 0.0, 0.3333, 0.4903], ["Si", 0.1667, 0.6667, 0.4477], ["Si", 0.3333, 0.0, 0.4477], ["Si", 0.1667, 0.1667, 0.4477], ["Si", 0.3333, 0.5, 0.4477], ["Si", 0.5, 0.8333, 0.4477], ["Si", 0.5, 0.3333, 0.4477], ["Si", 0.6667, 0.6667, 0.4477], ["Si", 0.8333, 0.0, 0.4477], ["Si", 0.6667, 0.1667, 0.4477], ["Si", 0.8333, 0.5, 0.4477], ["Si", 0.0, 0.8333, 0.4477], ["Si", 0.0, 0.3333, 0.4477], ["C", 1.0, 0.5, 0.4336], ["C", 0.1667, 0.8333, 0.4336], ["C", 0.0, 0.0, 0.4336], ["C", 0.1667, 0.3333, 0.4336], ["C", 0.3333, 0.6667, 0.4336], ["C", 0.3333, 0.1667, 0.4336], ["C", 0.5, 0.5, 0.4336], ["C", 0.6667, 0.8333, 0.4336], ["C", 0.5, 1.0, 0.4336], ["C", 0.6667, 0.3333, 0.4336], ["C", 0.8333, 0.6667, 0.4336], ["C", 0.8333, 0.1667, 0.4336], ["Si", 1.0, 0.5, 0.3909], ["Si", 0.1667, 0.8333, 0.3909], ["Si", 0.0, 0.0, 0.3909], ["Si", 0.1667, 0.3333, 0.3909], ["Si", 0.3333, 0.6667, 0.3909], ["Si", 0.3333, 0.1667, 0.3909], ["Si", 0.5, 0.5, 0.3909], ["Si", 0.6667, 0.8333, 0.3909], ["Si", 0.5, 1.0, 0.3909], ["Si", 0.6667, 0.3333, 0.3909], ["Si", 0.8333, 0.6667, 0.3909], ["Si", 0.8333, 0.1667, 0.3909], ["C", 0.1667, 0.6667, 0.3767], ["C", 0.3333, 0.0, 0.3767], ["C", 0.1667, 0.1667, 0.3767], ["C", 0.3333, 0.5, 0.3767], ["C", 0.5, 0.8333, 0.3767], ["C", 0.5, 0.3333, 0.3767], ["C", 0.6667, 0.6667, 0.3767], ["C", 0.8333, 0.0, 0.3767], ["C", 0.6667, 0.1667, 0.3767], ["C", 0.8333, 0.5, 0.3767], ["C", 0.0, 0.8333, 0.3767], ["C", 0.0, 0.3333, 0.3767], ["H", 0.1667, 0.6667, 0.3526], ["H", 0.3333, 0.0, 0.3526], ["H", 0.1667, 0.1667, 0.3526], ["H", 0.3333, 0.5, 0.3526], ["H", 0.5, 0.8333, 0.3526], ["H", 0.5, 0.3333, 0.3526], ["H", 0.6667, 0.6667, 0.3526], ["H", 0.8333, 0.0, 0.3526], ["H", 0.6667, 0.1667, 0.3526], ["H", 0.8333, 0.5, 0.3526], ["H", 0.0, 0.8333, 0.3526], ["H", 0.0, 0.3333, 0.3526], ["Si", 0.0008, 0.4978, 0.9981], ["Si", 0.1664, 0.8332, 0.9996], ["Si", 0.9972, 0.9996, 1.0], ["Si", 0.1626, 0.3306, 0.0006], ["Si", 0.3393, 0.668, 0.9995], ["Si", 0.331, 0.1653, 0.9989], ["Si", 0.4977, 0.4954, 0.0003], ["Si", 0.6617, 0.8297, 0.0012], ["Si", 0.5013, 0.0027, 0.9994], ["Si", 0.6684, 0.3307, 0.9985], ["Si", 0.83, 0.6618, 0.0001], ["Si", 0.83, 0.164, 0.0024], ["C", 0.1684, 0.6655, 0.0122], ["C", 0.3327, 1.0, 0.0135], ["C", 0.1651, 0.1647, 0.014], ["C", 0.3318, 0.4981, 0.0139], ["C", 0.4992, 0.8353, 0.0147], ["C", 0.4997, 0.3301, 0.0133], ["C", 0.6644, 0.6634, 0.0143], ["C", 0.8307, 0.9961, 0.0145], ["C", 0.6652, 0.1659, 0.015], ["C", 0.8348, 0.4983, 0.0132], ["C", 0.9978, 0.8316, 0.0134], ["C", 0.9985, 0.3329, 0.0144], ["Si", 0.1671, 0.6662, 0.0559], ["Si", 0.3335, 0.0003, 0.0563], ["Si", 0.1666, 0.1661, 0.0566], ["Si", 0.333, 0.4996, 0.0566], ["Si", 0.4997, 0.8341, 0.0569], ["Si", 0.4999, 0.3323, 0.0562], ["Si", 0.6662, 0.6657, 0.0568], ["Si", 0.8327, 0.9988, 0.057], ["Si", 0.6659, 0.1665, 0.057], ["Si", 0.8337, 0.4993, 0.0562], ["Si", 0.9995, 0.8331, 0.0564], ["Si", 0.9998, 0.3339, 0.0568], ["C", 0.1667, 0.5, 0.0709], ["C", 0.3333, 0.8333, 0.0709], ["C", 0.1667, 1.0, 0.0709], ["C", 0.3333, 0.3333, 0.0709], ["C", 0.5, 0.6667, 0.0709], ["C", 0.5, 0.1667, 0.0709], ["C", 0.6667, 0.5, 0.0709], ["C", 0.8333, 0.8333, 0.0709], ["C", 0.6667, 1.0, 0.0709], ["C", 0.8333, 0.3333, 0.0709], ["C", 0.0, 0.6667, 0.0709], ["C", 0.0, 0.1667, 0.0709], ["Si", 0.1667, 0.5, 0.1136], ["Si", 0.3333, 0.8333, 0.1136], ["Si", 0.1667, 1.0, 0.1136], ["Si", 0.3333, 0.3333, 0.1136], ["Si", 0.5, 0.6667, 0.1136], ["Si", 0.5, 0.1667, 0.1136], ["Si", 0.6667, 0.5, 0.1136], ["Si", 0.8333, 0.8333, 0.1136], ["Si", 0.6667, 1.0, 0.1136], ["Si", 0.8333, 0.3333, 0.1136], ["Si", 0.0, 0.6667, 0.1136], ["Si", 0.0, 0.1667, 0.1136], ["C", 0.1667, 0.6667, 0.1278], ["C", 0.3333, 0.0, 0.1278], ["C", 0.1667, 0.1667, 0.1278], ["C", 0.3333, 0.5, 0.1278], ["C", 0.5, 0.8333, 0.1278], ["C", 0.5, 0.3333, 0.1278], ["C", 0.6667, 0.6667, 0.1278], ["C", 0.8333, 0.0, 0.1278], ["C", 0.6667, 0.1667, 0.1278], ["C", 0.8333, 0.5, 0.1278], ["C", 0.0, 0.8333, 0.1278], ["C", 0.0, 0.3333, 0.1278], ["Si", 0.1667, 0.6667, 0.1704], ["Si", 0.3333, 0.0, 0.1704], ["Si", 0.1667, 0.1667, 0.1704], ["Si", 0.3333, 0.5, 0.1704], ["Si", 0.5, 0.8333, 0.1704], ["Si", 0.5, 0.3333, 0.1704], ["Si", 0.6667, 0.6667, 0.1704], ["Si", 0.8333, 0.0, 0.1704], ["Si", 0.6667, 0.1667, 0.1704], ["Si", 0.8333, 0.5, 0.1704], ["Si", 0.0, 0.8333, 0.1704], ["Si", 0.0, 0.3333, 0.1704], ["C", 1.0, 0.5, 0.1844], ["C", 0.1667, 0.8333, 0.1844], ["C", 0.0, 0.0, 0.1844], ["C", 0.1667, 0.3333, 0.1844], ["C", 0.3333, 0.6667, 0.1844], ["C", 0.3333, 0.1667, 0.1844], ["C", 0.5, 0.5, 0.1844], ["C", 0.6667, 0.8333, 0.1844], ["C", 0.5, 1.0, 0.1844], ["C", 0.6667, 0.3333, 0.1844], ["C", 0.8333, 0.6667, 0.1844], ["C", 0.8333, 0.1667, 0.1844], ["Si", 1.0, 0.5, 0.2272], ["Si", 0.1667, 0.8333, 0.2272], ["Si", 0.0, 0.0, 0.2272], ["Si", 0.1667, 0.3333, 0.2272], ["Si", 0.3333, 0.6667, 0.2272], ["Si", 0.3333, 0.1667, 0.2272], ["Si", 0.5, 0.5, 0.2272], ["Si", 0.6667, 0.8333, 0.2272], ["Si", 0.5, 1.0, 0.2272], ["Si", 0.6667, 0.3333, 0.2272], ["Si", 0.8333, 0.6667, 0.2272], ["Si", 0.8333, 0.1667, 0.2272], ["C", 0.1667, 0.6667, 0.2414], ["C", 0.3333, 0.0, 0.2414], ["C", 0.1667, 0.1667, 0.2414], ["C", 0.3333, 0.5, 0.2414], ["C", 0.5, 0.8333, 0.2414], ["C", 0.5, 0.3333, 0.2414], ["C", 0.6667, 0.6667, 0.2414], ["C", 0.8333, 0.0, 0.2414], ["C", 0.6667, 0.1667, 0.2414], ["C", 0.8333, 0.5, 0.2414], ["C", 0.0, 0.8333, 0.2414], ["C", 0.0, 0.3333, 0.2414], ["H", 0.1667, 0.6667, 0.2655], ["H", 0.3333, 0.0, 0.2655], ["H", 0.1667, 0.1667, 0.2655], ["H", 0.3333, 0.5, 0.2655], ["H", 0.5, 0.8333, 0.2655], ["H", 0.5, 0.3333, 0.2655], ["H", 0.6667, 0.6667, 0.2655], ["H", 0.8333, 0.0, 0.2655], ["H", 0.6667, 0.1667, 0.2655], ["H", 0.8333, 0.5, 0.2655], ["H", 0.0, 0.8333, 0.2655], ["H", 0.0, 0.3333, 0.2655], ["O", 0.5235, 0.1767, 0.9091], ["O", 0.3715, 0.867, 0.9082], ["Sc", 0.5046, 0.069, 0.7859], ["Sc", 0.8209, 0.1761, 0.7431], ["B", 0.6557, 0.685, 0.8249], ["O", 0.7112, 0.4286, 0.9004], ["O", 0.5293, 0.858, 0.8696], ["Sc", 0.9803, 0.8353, 0.9385], ["Sc", 0.8099, 0.2881, 0.8176], ["O", 0.8075, 0.7605, 0.911], ["O", 0.8234, 0.6665, 0.6541], ["O", 0.3226, 0.1656, 0.961], ["B", 0.5067, 0.7215, 0.9492], ["B", 0.564, 0.3175, 0.9044], ["O", 0.495, 0.831, 0.7023], ["Sc", 0.1575, 0.3861, 0.8098], ["O", 0.2852, 0.7548, 0.8614], ["Sc", 0.3332, 0.9965, 0.9342], ["O", 0.7219, 0.6931, 0.7002], ["B", 0.0229, 0.4577, 0.9322], ["O", 0.4919, 0.4881, 0.9632], ["O", 0.2427, 0.6084, 0.811], ["O", 0.4804, 0.3792, 0.9087], ["O", 0.9407, 0.5837, 0.8789], ["O", 0.9243, 0.3254, 0.9196], ["Sc", 0.4094, 0.6651, 0.8425], ["O", 0.3439, 0.6719, 0.6553], ["O", 0.8713, 0.0349, 0.7724], ["O", 0.7815, 0.7009, 0.8119], ["O", 0.2718, 0.4552, 0.851], ["O", 0.1416, 0.2538, 0.9065], ["Sc", 0.6447, 0.9046, 0.7862], ["O", 0.0145, 0.8202, 0.7095], ["O", 0.7614, 0.3813, 0.8504], ["O", 0.1709, 0.1745, 0.7058], ["O", 0.6361, 0.6991, 0.8542], ["B", 0.4027, 0.8387, 0.8805], ["O", 0.1285, 0.1998, 0.7853], ["O", 0.8623, 0.5721, 0.6987], ["B", 0.2832, 0.7227, 0.7922], ["O", 0.4116, 0.5191, 0.7131], ["O", 0.6646, 0.3268, 0.6564], ["O", 0.6237, 0.2942, 0.7888], ["O", 0.3382, 0.1679, 0.6561], ["O", 0.6697, 0.0794, 0.8129], ["O", 0.1125, 0.665, 0.7137], ["Sc", 0.8479, 0.3684, 0.6818], ["O", 0.1745, 0.3298, 0.6558], ["Sc", 0.4748, 0.5609, 0.7573], ["Sc", 0.9629, 0.1534, 0.9346], ["O", 0.4469, 0.278, 0.7145], ["O", 0.4428, 0.3586, 0.7744], ["Sc", 0.5217, 0.6752, 0.6828], ["O", 0.9914, 0.3126, 0.8386], ["O", 0.0103, 0.4999, 0.9608], ["O", 0.6661, 0.8463, 0.6544], ["O", 0.2577, 0.4789, 0.7639], ["O", 0.9138, 0.7358, 0.7657], ["O", 0.4951, 0.5031, 0.6548], ["O", 0.1645, 0.8447, 0.9628], ["B", 0.7934, 0.6445, 0.6836], ["O", 0.8242, 0.1567, 0.9661], ["O", 0.5246, 0.6818, 0.9207], ["Sc", 0.0118, 0.1878, 0.6844], ["O", 0.4187, 0.8431, 0.7959], ["O", 0.0582, 0.0049, 0.7528], ["Sc", 0.8384, 0.8558, 0.7341], ["B", 0.0184, 0.0812, 0.7724], ["Sc", 0.5006, 0.1659, 0.6884], ["B", 0.7976, 0.6575, 0.7835], ["Sc", 0.1006, 0.3777, 0.8793], ["O", 0.1872, 0.7114, 0.7701], ["O", 0.9425, 0.3502, 0.7749], ["Sc", 0.3124, 0.8069, 0.6846], ["O", 0.6774, 0.3246, 0.962], ["O", 0.9823, 0.3355, 0.713], ["B", 0.5831, 0.3885, 0.7792], ["O", 0.4971, 0.0006, 0.6563], ["O", 0.3128, 0.9788, 0.7054], ["Sc", 0.1362, 0.7216, 0.8924], ["O", 0.7791, 0.0384, 0.9115], ["O", 0.9978, 0.494, 0.654], ["O", 0.1345, 0.544, 0.9126], ["O", 0.6197, 0.0338, 0.7562], ["Sc", 0.2838, 0.1927, 0.7493], ["O", 0.6458, 0.7704, 0.7526], ["O", 0.8245, 0.6583, 0.9629], ["Sc", 0.6918, 0.1765, 0.9355], ["Sc", 0.6591, 0.5751, 0.93], ["Sc", 0.3112, 0.3263, 0.937], ["Sc", 0.0989, 0.4956, 0.7473], ["Sc", 0.3506, 0.3498, 0.6852], ["O", 0.0085, 0.0159, 0.6557], ["Sc", 0.1411, 0.8576, 0.7519], ["O", 0.3739, 0.6763, 0.9626], ["O", 0.9895, 0.0021, 0.9622], ["O", 0.312, 0.0373, 0.7679], ["Sc", 0.1595, 0.9953, 0.6812], ["O", 0.8402, 0.0309, 0.7109], ["O", 0.681, 0.532, 0.7715], ["B", 0.9996, 0.6839, 0.7064], ["O", 0.153, 0.3198, 0.9638], ["O", 0.1393, 0.8997, 0.9087], ["O", 0.6883, 0.1855, 0.7054], ["O", 0.5055, 0.017, 0.9623], ["B", 0.8087, 0.4657, 0.875], ["O", 0.8403, 0.1756, 0.6559], ["O", 0.5436, 0.6718, 0.8057], ["Sc", 0.6867, 0.8419, 0.8939], ["O", 0.1726, 0.8398, 0.6548], ["O", 0.6375, 0.8095, 0.9643], ["Sc", 0.6679, 0.9998, 0.6838]]}, "definitions": "The barrier for holes is the channel's valence edge less the insulator's, and that for electrons is the insulator's conduction edge less the channel's. By our own rule, the glass's valence edge passes over one filled level for every 20 anions, which in oxides usually puts it 0.2 to 0.7 eV under the highest, and with nitrogen can put it further. Its conduction edge passes over up to as many empty levels that are spread over fewer than ten atoms.", "run_times": ["r²SCAN and HSE06 on the channel's crystal (8 atoms): 8 s on 16 vCPUs (Intel Xeon).", "melt, quench and vibrations of the glass with PET-MAD, 6 runs (115 atoms): 2,569 to 2,787 s each on 4 vCPUs (AMD EPYC).", "r²SCAN relaxation of the glass in the DFT code, 6 runs (115 atoms): 345 to 690 s each on 16 vCPUs (Intel Xeon).", "levels of the glass in the DFT code, once with HSE06 and twice with dielectric-dependent PBE0, 6 runs (115 atoms): 360 to 663 s each on 16 vCPUs (Intel Xeon).", "melt and quench of the insulator on the channel with PET-MAD, 10 runs (280 atoms): 1,149 to 1,436 s each on 16 vCPUs (AMD EPYC).", "r²SCAN relaxation of the stack in the DFT code, 10 runs (376 atoms): 237 to 563 s each on 16 vCPUs (Intel Xeon)."]}